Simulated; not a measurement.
{"formula": "Li2ZnSnSe4", "space_group": "Pc", "property": "the gap and the moments in a hybrid functional", "method": {"name": "a hybrid functional, starting from the crystal as relaxed in r²SCAN", "program": "dft", "settings": {"hybrid": "r2SCANh"}, "run_in": "r²SCANh", "as_run": ["The DFT code calculated the crystal as relaxed in r²SCAN, with no atom moved, in r²SCANh, which has 10% exact exchange at every range, with the rest of exchange and correlation from r²SCAN."], "in_general": "Bands and any moments are made self-consistent in the hybrid from the ground state's magnetic order, with atoms held and without spin–orbit coupling. The less a crystal screens, the more exact exchange it needs. In our tests against 125 nonmagnetic solids' measured gaps, HSE06 was mostly nearer where PBE0 gave under 5 eV, which averaged 0.5 too wide. PBE0 was nearer above. Beyond 6.5 eV both fell short. The DFT code gives the levels and the moments, and our own scripts find the band edges among them."}, "notes": ["The DFT code calculated the crystal as relaxed in r²SCAN, with no atom moved, in r²SCANh, which has 10% exact exchange at every range, with the rest of exchange and correlation from r²SCAN."], "structure": {"cell": {"a": 6.732, "b": 7.068, "c": 10.738, "beta": 128.78}, "sites": [["Li", "2a", 0, 0.1598, 0], ["Li", "2a", 0.2534, 0.335, 0.755], ["Zn", "2a", 0.7475, 0.3249, 0.2509], ["Sn", "2a", 0.4995, 0.1729, 0.5028], ["Se", "2a", 0.1166, 0.1822, 0.4982], ["Se", "2a", 0.382, 0.3277, 0.2515], ["Se", "2a", 0.6275, 0.1673, 0.0086], ["Se", "2a", 0.8689, 0.3455, 0.7507]], "relaxed_in": "r²SCAN", "starting_structure": "a measured one from the Crystallography Open Database"}, "values": {"band_gap_by_r²SCANh_in_eV": 2.62}, "notes_on_the_results": {"notes": ["Band gap (r²SCANh): 2.62 eV, direct, at Γ. r²SCAN's own gap is 2.07 eV, and direct."]}, "run_times": {"this_calculation": ["r²SCANh single point with band energies (16 atoms, 36 k-points, bands at 7 k-points): 68 s on 16 vCPUs (AMD EPYC)."]}}